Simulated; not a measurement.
{"material": "amorphous In₅₃Ge₂₈Ga₁₉ oxide", "nominal_atomic_percent": {"Ga": 7.2, "Ge": 10.61, "In": 20.08, "O": 62.12}, "how_its_cells_were_made": "The learned potential PET-MAD-S 1.6 cooled 6 melts of about 102 atoms (starting temperature 3200 to 3900 K) at 70 to 85 K/ps, with its pressure corrected to DFT's, to 45% of their starting temperature, and then to 300 K in a few ps. VASP, in r²SCAN+rVV10 without spin, then relaxed each glass's atoms and volume at 0 K. Springs kept the hot anions from pairing. So fast a quench leaves more disorder than a real glass has, and the composition may really crystallise or unmix.", "cell": "Number 3 of 6. One cell's values scatter about the glass's.", "atoms_in_the_cell": {"Ga": 7, "Ge": 11, "In": 21, "O": 64}, "structure": {"method": "A learned potential's quench, last relaxed in r²SCAN+rVV10 by our DFT code.", "cubic_cell_side_angstrom": 11.097, "positions_angstrom": {"Ga": [[0.46, 1.26, 0.9], [6.41, 9.53, 8.17], [0.43, 10.02, 3.16], [2.56, 0.66, 4.99], [5.9, 9.9, 0.27], [9.33, 9.86, 7.4], [4.29, 5.9, 4.97]], "Ge": [[2.84, 8.98, 10.15], [0.47, 1.17, 7.32], [5.16, 5.7, 0.79], [8.82, 10.97, 10.54], [0.18, 4.19, 1.52], [8.0, 4.31, 1.54], [10.03, 6.55, 8.72], [3.63, 9.24, 6.88], [9.99, 7.68, 3.31], [8.39, 10.52, 4.39], [4.71, 2.74, 4.87]], "In": [[7.28, 7.64, 5.54], [7.76, 4.66, 7.88], [0.03, 8.59, 0.45], [1.72, 6.08, 10.17], [0.96, 8.68, 8.03], [7.82, 1.4, 7.68], [4.06, 0.92, 8.04], [9.97, 3.09, 9.75], [2.51, 7.08, 2.36], [2.85, 2.99, 10.81], [3.23, 10.78, 1.82], [4.59, 6.37, 8.55], [0.58, 3.15, 4.35], [6.02, 3.2, 10.18], [7.98, 2.56, 4.67], [5.51, 8.39, 3.0], [2.72, 3.81, 7.35], [7.95, 7.62, 11.09], [9.32, 5.29, 4.67], [6.72, 1.2, 2.12], [1.36, 6.38, 5.84]], "O": [[5.3, 10.92, 1.87], [9.64, 7.48, 1.56], [0.63, 8.21, 2.79], [4.75, 6.74, 10.59], [0.31, 2.51, 2.32], [10.89, 6.81, 10.28], [4.62, 4.04, 0.52], [6.65, 8.56, 1.33], [7.27, 2.99, 6.55], [8.6, 10.91, 8.78], [7.27, 0.22, 0.2], [10.66, 6.96, 4.88], [4.25, 2.53, 6.59], [4.6, 6.4, 2.26], [0.24, 10.57, 1.43], [2.33, 1.23, 0.73], [2.13, 7.83, 0.41], [4.4, 2.0, 9.76], [1.17, 9.57, 9.93], [1.96, 1.78, 8.09], [10.17, 1.98, 7.94], [3.25, 10.05, 8.44], [9.85, 4.75, 8.44], [5.12, 4.37, 4.52], [7.12, 2.89, 0.98], [8.06, 5.87, 6.27], [8.01, 4.2, 3.25], [9.86, 9.55, 3.91], [4.0, 9.91, 11.03], [1.37, 4.26, 5.89], [0.68, 6.47, 7.86], [7.72, 8.99, 7.02], [7.0, 9.51, 4.28], [9.29, 9.34, 10.84], [6.03, 0.22, 7.89], [5.39, 7.35, 4.8], [10.03, 8.25, 7.98], [7.88, 2.85, 9.3], [0.92, 1.35, 5.59], [3.24, 2.13, 4.11], [5.89, 4.77, 8.76], [2.18, 8.45, 6.3], [3.54, 8.93, 2.74], [6.05, 1.83, 4.13], [9.79, 3.33, 5.19], [8.42, 0.85, 3.34], [1.9, 10.94, 3.53], [1.62, 5.21, 1.08], [10.99, 4.91, 3.13], [7.02, 5.62, 0.82], [9.96, 1.18, 10.9], [2.78, 4.52, 9.31], [5.08, 8.36, 7.36], [8.31, 6.6, 9.31], [2.83, 7.59, 9.01], [0.63, 3.13, 10.96], [8.36, 7.07, 3.79], [6.53, 8.99, 9.87], [3.76, 10.8, 6.01], [8.79, 0.1, 5.98], [0.07, 10.53, 7.33], [9.58, 4.29, 0.72], [2.65, 6.25, 4.23], [3.66, 5.71, 6.77]]}}, "density": {"method": "The volume that VASP's r²SCAN+rVV10 gave after the learned potential's quench.", "known_error": "It was 4% from the measured density (root mean square) in 45 oxide glasses and dense films.", "g_per_cm3": 5.74}, "thermal_conductivity": {"method": "Calculated by the harmonic theory of Allen and Feldman, in r²SCAN+rVV10 without spin, by our plane-wave PAW DFT code. That relaxed the cell's atoms again at its volume, to 0.003 eV/Å, and found its force constants by perturbation theory, at 500 eV and Γ. They were interpolated to 4×4×4 wavevectors, with the long-ranged forces of the Born charges. A mode's diffusivity sums its couplings to the others by the heat flux, and we gave that sum's delta function a Gaussian's standard deviation of 0.99 meV, which is four spacings of the lower half of the modes. The modes have Bose–Einstein statistics, and the structure is frozen at every temperature. Anharmonicity, the long free paths of sound waves, any electrons' heat and a film's interfaces are left out.", "known_error": "It usually reads low, and it failed its check on films. For about 55 bulk oxide glasses at room temperature, it gave a median 0.8 of the measured value, and 0.65 to 1.1 for eight in ten. About a quarter of those were measured as diffusivities, which we multiplied by our own heat capacities. For 19 oxide and nitride films the median was 0.8 too, but that range was 0.5 to 1.6, and it predicted the changes between one laboratory's films no better than assuming none. In–Zn and In–Ga–Zn oxides read 0.45 to 0.75, and no oxide of Hf or Zr could be checked. Other temperatures are nearly unchecked, and the cold values can be much lower still, as Si₃N₄'s was at 100 K.", "at_300_k_w_per_m_k": 0.694, "along_x_y_and_z_at_300_k_w_per_m_k": [0.699, 0.701, 0.68], "by_temperature_w_per_m_k": {"100 K": 0.406, "150 K": 0.525, "200 K": 0.603, "250 K": 0.656, "300 K": 0.694, "400 K": 0.74, "500 K": 0.766, "600 K": 0.781}}, "dielectric_response": {"method": "Perturbation theory in r²SCAN+rVV10 by our DFT code, on a shifted 2×2×2 mesh, with the ions' part from the harmonic modes at Γ. One soft mode can dominate that part in a cell.", "known_error": "These weren't themselves checked against measurements. In 356 oxide cells both constants were a median 2% above those of a method in VASP, whose static constant erred by about 25% against measured oxides. That one was 1.6 to 1.8 times too high for five of nine films with much La or Zr, and only 0.4 to 0.6 of the four highest measured constants, those of Nb₂O₅, SrTa₂O₆, LaLuO₃ and a bismuth borate.", "electronic_dielectric_constant": 3.81, "static_dielectric_constant": 12.3, "mean_born_charges_e": {"Ga": 2.95, "Ge": 3.44, "In": 3.27, "O": -1.99}}, "run_times": ["r²SCAN+rVV10 relaxation, perturbation theory with a field and Allen–Feldman sums in our DFT code (103 atoms): 631 s on 16 vCPUs (AMD EPYC)."]}